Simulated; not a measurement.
{"formula": "Ag3CoCl2F6", "space_group": "P-1", "property": "magnetic ground state among collinear orders", "method": {"name": "r²SCAN+U (U = 2.3 eV on Co)", "program": "dft", "known_error": "On oxides and halides with a U in our tests, it told rightly whether a magnet has a net moment or is an antiferromagnet in 158 of 184, missed measured ordered moments by 0.3 μB on average, and gave an order to 10 of 11 that really have none. Its competing phases and elements may have used any of our builds. Put on one zero, their energies agreed within 0.13 meV per atom in nine of ten, but about one magnetic run in fifty ended in another state."}, "notes": ["The moments are spins alone, and a site's is that within a sphere whose radius is about 0.4 of its atom's shortest bond.", "A label such as Ag3 counts that element's sites, in the structure's order."], "caution": "Some of these results are doubtful; see the notes after them.", "values": {"magnetic_order": "antiferromagnetic", "kind_of_order_is_decided_in_this_method": true, "net_moment_μB_per_formula_unit": 0.0, "site_moments_μB": {"Ag3": [0.39, -0.39], "Ag2": [0.4, -0.4], "Co": [3.04, -3.04], "F3": [0.17, -0.17], "F1": [0.16, -0.16]}, "list_of_orders": [{"order": "the ground state's order (spins opposed in all of the Co–Co pairs at 4.91 Å and all at 6.32 Å)", "energy_meV_per_magnetic_atom": -10.7}, {"order": "parallel spins on Co with Ag3 opposed", "energy_meV_per_magnetic_atom": 0}, {"order": "spins opposed in none of the Co–Co pairs at 4.91 Å and all at 6.32 Å", "energy_meV_per_magnetic_atom": 20}, {"order": "parallel spins on Co with Ag3 and Ag2 opposed", "energy_meV_per_magnetic_atom": 26}]}, "structure": {"cell": {"a": 4.909, "b": 6.321, "c": 6.786, "alpha": 64.66, "beta": 85.49, "gamma": 86.15}, "sites": [["Ag", "1a", 0, 0, 0], ["Ag", "1c", 0, 0.5, 0], ["Ag", "1f", 0.5, 0, 0.5], ["Co", "1g", 0, 0.5, 0.5], ["Cl", "2i", 0.3496, 0.1845, 0.1262], ["F", "2i", 0.1851, 0.6273, 0.6772], ["F", "2i", 0.2198, 0.1987, 0.6141], ["F", "2i", 0.2322, 0.6373, 0.2638]], "relaxed_in": "r²SCAN+U (U = 2.3 eV on Co)", "starting_structure": "a calculated one from the Alexandria database"}, "ground_state": {"method": "r²SCAN+U", "program": "dft", "energy_above_hull_meV_per_atom": 36}, "notes_on_the_results": {"notes": ["By their coarse meshes of k-points, the list's energies can be several meV off.", "The crystal's relaxation began in space group C2/m with 12 atoms in the primitive cell, and didn't keep that symmetry.", "Spins are opposed in all of the Co–Co pairs at 4.91 Å and in all at 6.32 Å. The spins form alternating (110) layers, 3.8 Å apart.", "This is the lowest state found from 47 collinear starts. The list's distances and energies, per Co, are from rougher runs with fewer k-points, on one structure close to the final one. With the two compared states relaxed and with the full k-points, this state lies 10.8 meV per Co below the state whose large Co spins are parallel. The list leaves out further states, from +48 up.", "The electrons with a U may settle in several states, and this is the lowest that a search found in this cell.", "The crystal has moments on Ag, which has no U, and in our tests on such compounds so narrow a gap in r²SCAN+U was typically a seventh of HSE06's."]}}